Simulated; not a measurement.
{"formula": "ScZrGa3", "space_group": "Cmcm", "property": "orbital make-up of the electronic states", "method": {"name": "r²SCAN, with Löwdin's projections of the states", "program": "our DFT code", "known_error": "In our tests on 61 crystals, our DFT code and VASP agreed within 0.05 eV on a centre and 1 point on a share nine times in ten, but another choice of orbitals often changes a share by 10 to 60% of itself, and typically moves a centre by 0.1 eV, or by 0.3 for an early metal's d and 0.7 for a metal's p."}, "notes": ["Our DFT code projects the states on free atoms' orbitals, made orthogonal by Löwdin's method, and our own script averages over energy, so counts and shares are approximate.", "A shell's centre is the mean energy of the middle 80% of its filled states, over all its element's atoms, and its marks are the means around their 10% and 90% points. Its count includes its share of the bonds, so a formally empty shell has one too.", "Energies are from the Fermi level, and states are counted down to −17 eV. A shell may have gaps between its marks, so its centre is a mean and needn't be a level. Weight in a distant band can pull a mark far out, and the centre too.", "Densities of states are of both spins, and are converged to about 5%, except beside narrow peaks and in dips. Those at the Fermi level are averaged over about 0.1 eV, so beside a steep edge they take in its tail.", "The rest of the states lies in shells that aren't named, such as most elements' outer s, or in no orbital, as between the atoms. Most metals' empty p shells aren't projected on, so their neighbours' counts and shares take in part of that weight.", "The d shell of Sc is wide enough to take in part of the neighbours' states, so its weight in the filled states and at the Fermi level can be too high."], "structure": {"cell": {"a": 3.421, "b": 25.492, "c": 4.176}, "sites": [["Sc", "4c", 0, 0.0738, 0.25], ["Zr", "4c", 0, 0.7879, 0.25], ["Ga", "4c", 0, 0.38, 0.25], ["Ga", "4c", 0, 0.4756, 0.25], ["Ga", "4c", 0, 0.6759, 0.25]], "relaxed_in": "r²SCAN", "starting_structure": "a calculated one from the Alexandria database"}, "values": {"filled_shells": {"Sc 3d": {"electrons_per_atom": 1.9, "centre_eV": -1.8, "lower_mark_eV": -6.3, "upper_mark_eV": -0.2}, "Zr 4d": {"electrons_per_atom": 3.1, "centre_eV": -1.66, "lower_mark_eV": -5.2, "upper_mark_eV": -0.3}, "Ga 4s": {"electrons_per_atom": 1.0, "centre_eV": -7.25, "lower_mark_eV": -9.7, "upper_mark_eV": -3.4}, "Ga 4p": {"electrons_per_atom": 2.3, "centre_eV": -3.27, "lower_mark_eV": -7.8, "upper_mark_eV": -0.9}}, "states_at_the_fermi_level_per_eV_per_atom": 0.45, "mean_states_per_eV_per_atom_in_ranges_from_the_fermi_level": {"−1.5 to 0 eV": 0.57, "−0.3 to 0 eV": 0.51, "0 to 0.3 eV": 0.41, "0 to 1.5 eV": 0.41}, "shares_at_the_fermi_level_percent": {"Zr 4d": 39, "Sc 3d": 31, "Ga 4p": 24, "Ga 4s": 2, "the rest": 4}, "states_at_the_fermi_level_per_eV_per_atom_of_its_element": {"Sc 3d": 0.7, "Zr 4d": 0.87, "Ga 4s": 0.015, "Ga 4p": 0.18}}, "ground_state": {"method": "r²SCAN", "program": "our DFT code", "energy_above_hull_meV_per_atom": 46, "magnetic_order": "none"}, "notes_on_the_results": {"notes": ["Within 1.5 eV of the Fermi level the density of states, per eV and atom and averaged over about 0.1 eV, is highest (0.85) at −0.60 eV. It stays above half of that from −0.97 to +0.08 eV. Within 1.5 eV of the Fermi level it is lowest (0.37) at +0.60 eV."]}, "run_times": {"this_property": ["Our DFT code, r²SCAN single point with density of states (10 atoms, 1,089 k-points, 5,776-point k-mesh for the density of states): 66 s on 16 vCPUs (AMD EPYC)."]}}